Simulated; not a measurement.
{"material": "amorphous SiO₂/largely crystalline HfO₂ with an oxide layer of Li, at 10.9×10¹⁴ cations/cm²", "family": "thinner and thicker dipole layers between amorphous silica and largely crystalline hafnia", "design": {"dopant": "Li", "codopant": null, "share": 50, "cations": 12}, "added_cations_1e14_per_cm2": {"Li": 10.88}, "method": "Learned potentials made this structure. NEP89 quenched the two films, and PET-MAD relaxed them, and then, with every mass set to 25 u, melted the middle of the stack at 5000 K, held it at 3200 K for 4.5 ps, cooled it to 1400 K in 9 ps and then to 100 K, and relaxed it. r²SCAN at 500 eV (PAW, Γ point, dipole correction) then relaxed it for up to 12 steps, towards 0.12 eV/Å. Atoms tagged 0 stayed where the potentials put them, and those tagged 2 moved as one body. The undoped stacks' and crystalline oxides' values were calculated beforehand in the DFT code, with the same PAW files. A threshold shift is the vacuum step of a blank, which is the same stack with a layer of HfO₂, less this stack's. The blank's layer has as many cations as this one. What HSE06 adds to the blank is taken from a blank with eight. No cell was tested for whether bonds still join the silica to the hafnia.", "check_against_measurements": "At this dose the method failed its check. With La, Al and Y, mean shifts from the blank were 0.37 V off, where predicting no shift gives 0.29, though the three came out in the measured order. From the stack with no layer, which wasn't the check's zero, they were 0.20 V off. The measured values were interpolated or scaled from other doses, and the other elements and quantities are unchecked at this one. No measured shift was compared for Li.", "limits": "There is no silicon channel, gate metal or fixed charge, and the layer was put at the interface by hand. The potentials have no explicit long-range electrostatics. PET-MAD's energies favour large dipoles more than r²SCAN's do, so it probably exaggerates differences between layers. The slab's free faces can set its gap. The melt's height is fixed by an assumed volume for each oxide, which the added thickness mostly repeats.", "note": "This is one small glass. Its step scatters from glass to glass by 0.6 to 1.2 V, depending on the layer, so only the mean of many is a prediction. A state's shares are as the DFT code divides it among the atoms, and another division would give other shares.", "zero_of_the_shifts": "The blank only adds HfO₂ to HfO₂, which should shift nothing, yet its vacuum step lies 0.41 ± 0.05 V from that of the stack with no layer, for an unknown cause. So the zero of these shifts is unsure by about that much, and those from the blank were mostly more negative than the measured ones.", "threshold_shift_of_all_cells_V": {"mean": -1.073, "standard_error": 0.085, "cells": 125, "mean_from_the_stack_with_no_layer": -0.671}, "r2SCAN": {"vacuum_step_hafnia_less_silica_eV": -0.641, "slab_gap_eV": 4.302, "highest_filled_state_shares": {"O": 0.91, "Si": 0.01, "Hf": 0.03, "Li": 0.05}, "lowest_empty_state_shares": {"O": 0.4, "Si": 0.0, "Hf": 0.59, "Li": 0.0}, "threshold_shift_V": -1.015, "largest_force_left_eV_per_angstrom": 0.107, "dopants": {"Li": {"effective_coordination_number": 2.93, "oxygen_bond_angstrom": 1.925, "share_of_its_oxygens_on_Si": 0.48, "share_of_its_oxygens_on_Hf": 0.68}}, "Si_O_Si_bridges": 42, "oxygens_on_one_Si": 13, "O_O_bonds": 0}, "structure_from_the_learned_potentials": {"cell_angstrom": [10.5, 10.5, 28.0], "elements": "O Si O O Si O O O O O O O Si Si O O Si Si O O Si O O O O O O Si Si O Si Si O Si Si Si O Si O O O Si Si O O O O O Si Si O O Si Si O O O O O O Si O O O O Si O O O O Si O O O O Hf O O Hf O O O O O O O Hf O O O O O O Hf O O O O Hf O O O Hf Hf O O Hf Hf O O O O O O O O Hf O Hf O Hf Hf O Hf O Hf O Hf O Hf Hf O Hf O O Hf O Hf Hf O O Hf O Hf Li O Li Li Li Li Li O Li O Li O Li O Li Li Li O", "tags": "111010100010011100000100100111111011000101011111000100100001010010110010122222112211112221212122112212111122211111121222122221212111212122211211111111111111111111", "positions_angstrom": [[2.56, 5.298, 10.372], [2.239, 5.134, 11.957], [10.347, 1.751, 10.959], [10.174, 3.996, 5.306], [4.71, 2.242, 11.304], [6.128, 1.006, 5.784], [5.769, 1.434, 10.371], [4.032, 7.667, 8.408], [0.287, 7.834, 7.622], [8.171, 8.088, 7.972], [1.01, 0.252, 15.326], [9.475, 1.37, 5.697], [5.433, 10.312, 6.678], [3.06, 3.99, 9.524], [9.862, 8.607, 9.946], [8.798, 10.275, 11.699], [9.619, 8.668, 8.372], [2.504, 10.096, 6.94], [2.319, 4.42, 5.685], [2.261, 8.677, 6.138], [0.765, 8.012, 6.078], [6.883, 5.957, 12.805], [1.303, 0.606, 6.567], [10.314, 9.224, 5.467], [8.779, 7.595, 12.109], [5.412, 8.695, 6.361], [7.575, 3.194, 5.608], [0.079, 3.861, 17.858], [1.886, 8.082, 12.049], [4.33, 3.471, 10.329], [7.15, 7.197, 11.826], [8.749, 1.326, 11.119], [10.125, 4.187, 9.94], [4.936, 7.294, 7.103], [4.431, 3.835, 13.734], [0.616, 3.116, 10.64], [6.409, 2.52, 7.91], [6.594, 1.3, 8.972], [6.242, 6.45, 7.55], [1.859, 2.889, 9.622], [8.523, 5.543, 8.53], [9.559, 8.885, 11.498], [10.264, 0.127, 6.351], [8.099, 1.187, 9.596], [1.233, 3.808, 12.032], [7.051, 7.001, 10.126], [6.275, 8.492, 12.065], [2.85, 8.773, 13.174], [9.132, 2.937, 6.015], [0.816, 5.0, 5.938], [6.099, 10.469, 8.161], [2.321, 8.104, 10.518], [6.217, 2.586, 6.285], [9.75, 4.507, 8.404], [1.506, 6.515, 12.454], [9.269, 3.171, 7.619], [0.504, 5.069, 7.536], [4.152, 6.164, 6.227], [0.719, 6.55, 5.374], [4.469, 9.493, 10.294], [3.755, 4.588, 6.457], [3.542, 4.923, 12.866], [2.544, 9.824, 8.532], [3.454, 4.271, 8.021], [0.465, 8.852, 12.327], [7.463, 6.754, 8.543], [5.411, 3.004, 12.642], [8.013, 2.26, 12.144], [3.888, 0.28, 6.537], [4.923, 3.544, 5.959], [3.387, 8.776, 9.447], [9.679, 10.195, 7.814], [8.496, 6.313, 16.709], [2.717, 2.363, 20.674], [10.491, 2.354, 20.868], [4.121, 7.604, 21.164], [2.749, 0.606, 22.625], [8.001, 0.606, 22.625], [1.956, 9.109, 15.04], [5.914, 0.233, 14.477], [10.485, 5.851, 20.873], [7.995, 4.105, 22.639], [1.361, 7.655, 18.198], [1.32, 3.921, 19.013], [3.389, 2.797, 14.372], [5.344, 4.515, 14.882], [9.368, 4.101, 21.164], [2.745, 4.103, 22.634], [0.31, 0.6, 22.683], [1.095, 2.654, 17.021], [2.708, 5.849, 20.677], [6.059, 5.838, 16.962], [7.958, 5.849, 20.678], [7.551, 6.033, 18.518], [7.968, 2.365, 20.678], [10.492, 9.349, 20.865], [6.459, 2.432, 17.146], [3.2, 9.155, 16.543], [1.459, 2.354, 22.256], [7.998, 7.602, 22.629], [9.315, 9.284, 17.004], [5.556, 7.609, 22.694], [7.014, 5.899, 15.05], [10.28, 0.864, 16.809], [1.334, 0.367, 18.249], [9.253, 4.218, 18.992], [4.121, 4.105, 21.163], [6.71, 2.357, 22.261], [5.238, 9.354, 20.872], [6.602, 4.244, 18.872], [8.842, 0.724, 18.867], [6.587, 10.056, 17.37], [6.628, 7.744, 18.762], [3.895, 4.053, 19.069], [8.19, 4.474, 14.63], [0.306, 7.602, 22.689], [5.07, 4.065, 17.369], [5.561, 0.605, 22.686], [9.373, 7.6, 21.161], [5.554, 4.105, 22.693], [7.963, 9.258, 18.6], [4.127, 0.607, 21.16], [2.746, 7.602, 22.631], [6.705, 5.854, 22.264], [5.242, 2.358, 20.871], [7.841, 2.629, 18.545], [5.234, 5.857, 20.878], [2.684, 9.259, 18.514], [2.715, 9.352, 20.676], [2.374, 5.748, 18.506], [10.19, 7.324, 17.065], [9.33, 2.836, 17.135], [1.458, 9.35, 22.256], [0.577, 7.729, 15.255], [7.967, 9.352, 20.677], [2.542, 2.163, 18.527], [0.304, 4.101, 22.69], [9.378, 0.601, 21.159], [6.708, 9.354, 22.258], [3.857, 0.507, 19.024], [8.741, 0.894, 15.475], [1.454, 5.849, 22.26], [3.766, 7.531, 18.994], [7.34, 9.966, 15.552], [8.314, 2.839, 15.469], [0.472, 5.36, 17.259], [2.546, 3.451, 15.933], [6.689, 1.495, 13.216], [4.521, 1.504, 15.254], [5.14, 7.467, 17.658], [6.142, 9.034, 10.306], [9.178, 7.523, 18.984], [7.622, 4.043, 12.819], [3.557, 1.33, 11.883], [2.324, 2.025, 13.054], [3.317, 5.188, 16.912], [4.107, 10.053, 11.951], [3.847, 2.342, 17.027], [5.774, 8.813, 13.733], [10.233, 7.015, 13.567], [5.231, 0.94, 17.69], [7.103, 8.049, 14.942]]}, "structure_after_r2SCAN": {"cell_angstrom": [10.5, 10.5, 28.0], "elements": "O Si O O Si O O O O O O O Si Si O O Si Si O O Si O O O O O O Si Si O Si Si O Si Si Si O Si O O O Si Si O O O O O Si Si O O Si Si O O O O O O Si O O O O Si O O O O Si O O O O Hf O O Hf O O O O O O O Hf O O O O O O Hf O O O O Hf O O O Hf Hf O O Hf Hf O O O O O O O O Hf O Hf O Hf Hf O Hf O Hf O Hf O Hf Hf O Hf O O Hf O Hf Hf O O Hf O Hf Li O Li Li Li Li Li O Li O Li O Li O Li Li Li O", "tags": "111010100010011100000100100111111011000101011111000100100001010010110010122222112211112221212122112212111122211111121222122221212111212122211211111111111111111111", "positions_angstrom": [[2.537, 5.227, 10.327], [2.233, 5.038, 11.906], [10.334, 1.689, 10.933], [10.174, 3.996, 5.306], [4.61, 2.111, 11.221], [6.128, 1.006, 5.784], [5.735, 1.338, 10.347], [4.032, 7.667, 8.408], [0.287, 7.834, 7.622], [8.171, 8.088, 7.972], [1.008, 0.02, 15.075], [9.475, 1.37, 5.697], [5.433, 10.312, 6.678], [3.011, 3.922, 9.481], [9.857, 8.568, 9.939], [8.805, 10.208, 11.692], [9.619, 8.668, 8.372], [2.504, 10.096, 6.94], [2.319, 4.42, 5.685], [2.261, 8.677, 6.138], [0.765, 8.012, 6.078], [6.81, 5.854, 12.666], [1.303, 0.606, 6.567], [10.314, 9.224, 5.467], [8.773, 7.505, 12.079], [5.412, 8.695, 6.361], [7.575, 3.194, 5.608], [0.044, 3.584, 17.58], [1.859, 7.954, 11.93], [4.271, 3.355, 10.258], [7.13, 7.149, 11.786], [8.746, 1.254, 11.111], [10.099, 4.158, 9.944], [4.936, 7.294, 7.103], [4.367, 3.683, 13.62], [0.591, 3.052, 10.588], [6.409, 2.52, 7.91], [6.594, 1.3, 8.972], [6.242, 6.45, 7.55], [1.79, 2.841, 9.519], [8.523, 5.543, 8.53], [9.55, 8.81, 11.492], [10.264, 0.127, 6.351], [8.093, 1.174, 9.591], [1.25, 3.701, 11.978], [7.021, 6.994, 10.097], [6.309, 8.468, 12.052], [2.891, 8.6, 13.014], [9.132, 2.937, 6.015], [0.816, 5.0, 5.938], [6.099, 10.469, 8.161], [2.228, 7.991, 10.388], [6.217, 2.586, 6.285], [9.75, 4.507, 8.404], [1.453, 6.402, 12.364], [9.269, 3.171, 7.619], [0.504, 5.069, 7.536], [4.152, 6.164, 6.227], [0.719, 6.55, 5.374], [4.394, 9.397, 10.362], [3.755, 4.588, 6.457], [3.549, 4.868, 12.804], [2.544, 9.824, 8.532], [3.454, 4.271, 8.021], [0.481, 8.768, 12.277], [7.463, 6.754, 8.543], [5.332, 2.847, 12.54], [7.993, 2.167, 12.143], [3.888, 0.28, 6.537], [4.923, 3.544, 5.959], [3.345, 8.739, 9.437], [9.679, 10.195, 7.814], [8.447, 6.07, 16.455], [2.687, 2.063, 20.381], [10.461, 2.055, 20.576], [4.091, 7.304, 20.871], [2.719, 0.306, 22.332], [7.971, 0.307, 22.332], [1.918, 8.861, 14.83], [5.761, 0.034, 14.28], [10.455, 5.551, 20.58], [7.965, 3.806, 22.347], [1.323, 7.379, 17.941], [1.283, 3.639, 18.737], [3.27, 2.677, 14.193], [5.344, 4.257, 14.761], [9.338, 3.802, 20.872], [2.715, 3.803, 22.342], [0.28, 0.3, 22.391], [1.051, 2.367, 16.76], [2.678, 5.549, 20.384], [6.005, 5.597, 16.768], [7.928, 5.549, 20.386], [7.505, 5.762, 18.27], [7.938, 2.065, 20.386], [10.462, 9.05, 20.572], [6.404, 2.127, 16.881], [3.195, 8.883, 16.284], [1.429, 2.054, 21.964], [7.968, 7.302, 22.337], [9.304, 9.01, 16.732], [5.526, 7.309, 22.401], [6.989, 5.705, 14.88], [10.23, 0.588, 16.547], [1.291, 0.062, 17.966], [9.23, 3.922, 18.705], [4.091, 3.806, 20.871], [6.68, 2.057, 21.968], [5.208, 9.054, 20.579], [6.591, 3.944, 18.588], [8.846, 0.449, 18.566], [6.568, 9.826, 17.133], [6.607, 7.485, 18.513], [3.863, 3.763, 18.779], [8.216, 4.346, 14.369], [0.276, 7.303, 22.396], [5.054, 3.778, 17.107], [5.531, 0.306, 22.394], [9.343, 7.3, 20.868], [5.524, 3.806, 22.4], [7.945, 8.982, 18.312], [4.097, 0.307, 20.867], [2.716, 7.302, 22.339], [6.675, 5.555, 21.971], [5.212, 2.058, 20.578], [7.81, 2.335, 18.238], [5.204, 5.557, 20.585], [2.647, 8.976, 18.251], [2.685, 9.053, 20.383], [2.342, 5.473, 18.23], [10.163, 7.048, 16.817], [9.29, 2.58, 16.82], [1.428, 9.05, 21.964], [0.541, 7.479, 15.024], [7.937, 9.053, 20.384], [2.504, 1.875, 18.245], [0.274, 3.801, 22.398], [9.348, 0.302, 20.866], [6.678, 9.054, 21.966], [3.817, 0.217, 18.734], [8.712, 0.625, 15.181], [1.424, 5.55, 21.968], [3.73, 7.23, 18.706], [7.243, 9.77, 15.29], [8.488, 2.636, 15.045], [0.433, 5.08, 16.973], [2.459, 3.299, 15.744], [6.597, 1.362, 13.104], [4.337, 1.272, 15.028], [5.118, 7.21, 17.414], [6.09, 9.026, 10.337], [9.153, 7.232, 18.708], [7.569, 3.964, 12.616], [3.418, 1.228, 11.756], [2.168, 1.88, 12.954], [3.268, 4.91, 16.633], [4.004, 9.99, 11.986], [3.797, 2.069, 16.751], [5.518, 8.584, 13.654], [10.187, 6.713, 13.431], [5.168, 0.646, 17.386], [6.967, 7.838, 14.789]]}, "run_times": ["melt and quench of 2 cells with the learned potential PET-MAD, 64 runs (162 atoms): 2,382 to 5,534 s each on 4 vCPUs (AMD EPYC, Intel Xeon).", "r²SCAN relaxation, 125 runs (162 atoms): 84 to 815 s each on 16 vCPUs (AMD EPYC, Intel Xeon).", "HSE06 single point, 4 runs (162 atoms): 413 to 590 s each on 16 vCPUs (AMD EPYC)."]}